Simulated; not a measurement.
{"title": "Dissociative adsorption, on bare Ru(0001): H₂ dissociates at a bond to H", "sort": "dissociative adsorption", "process": "Steps of this sort occur in chemical vapour and atomic layer deposition. These molecules and this surface are one of many combinations that were calculated for comparison, and need not be a working process.", "equation": "H₂ → H* + H*", "notation": "A star marks what is bound to the surface.", "surface": "bare Ru(0001)", "molecules": ["H₂, hydrogen"], "series": [{"series": "on several surfaces: H₂ dissociates at a bond to H", "what_changes": "the surface", "here": "bare Ru(0001)"}, {"series": "on bare Ru(0001): HY dissociates at a bond to H", "what_changes": "the molecule HY", "here": "H₂"}], "method": {"slab": "The slab was cut from the bulk crystal, with 4 atomic layers. The lowest 2 are held at the bulk's places. The cell has r²SCAN+rVV10's own lattice constants. For this record DFT relaxed all but the 32 held atoms of the slab's 64 (Ru₆₄), in a periodic cell of 10.79 by 10.79 Å at 120° (1.01 nm²) that is 22.5 Å high.", "dft": "Plane-wave PAW DFT in our DFT code, with a cutoff of 510 eV (around which the plane waves fade out), a 3×3 mesh of k-points shifted from Γ by 0.5 and 0.5 of a step, Gaussian smearing of 0.2 eV and a dipole correction. Each gas is one molecule in a box, at the same cutoff. Structures were converged on r²SCAN+rVV10's own forces, to 0.03 eV/Å unless a doubt says otherwise, by our optimiser, in which a learned potential only chooses the next point. Each energy is then a single point with a search for lower electronic states, magnetic ones included. The values in rev-vdW-DF2 and RPBE are such single points on r²SCAN+rVV10's structures, and not those methods' own minima or saddles. RPBE has no dispersion term, so can put a state that dispersion binds, as it does a large adsorbed molecule, far too high.", "search": "Paths were searched with the potential PET-MAD (PET-MAD-S 1.6, learned from r²SCAN without spin), with D3(BJ) added. From 3 choices of reacting atoms it relaxed 199 poses with the bonds half made, tried to climb from 11 of them to saddles, and drove the bonds from 20 other starts, and found 29 paths, repeats included. The choices were of these sorts: over one Ru atom; with the molecule's H brought to a Ru atom bonded to nine Ru, and its H to a Ru atom bonded to nine Ru. A second learned potential made 132 further searches for saddles and relaxed 200 poses of the adsorbed gas. 8 of the lowest paths were then tried in DFT. The record gives one that runs downhill from the gas if there is one, and otherwise the lowest, preferring those without side reactions. Each saddle has a negative curvature in DFT, and was followed down on both sides. A lower path, or another reaction altogether, may exist. Any barrier between the gas and the path's start wasn't searched for in DFT.", "zero_point_terms": "They are harmonic, from the vibrations of 4 atoms at and around the reacting bonds, with all the others held. Each is for r²SCAN+rVV10's own states, and needn't suit a method whose value is between others.", "warnings": "The optimiser's points go through the program's interface for dynamics, which can warn of a trajectory's energy whenever the search jumps to an unrelated structure. A real change of electronic state at a given structure shows against its single point, and is then listed as a doubt."}, "known_errors": ["This sort of step missed our check against measurements. Against 10 barriers from the gas to the dissociation of H₂, CH₄ and NH₃ on elemental metals, derived from experiments, r²SCAN+rVV10 was off by 0.34 eV on average (55% of their mean size), and too low in 9. Of 24 differences over 0.3 eV between those cases, r²SCAN+rVV10 had the right sign in 24, and was off by 0.26 eV (35%) on average. Most of the references are for a rigid face, where ours relaxes. That of H₂ on Ru is on the way in from the gas, where ours is a later saddle. No precursor was checked.", "In 97 random steps of this kind, searched with one potential, a second search with twice the tries found a path more than 0.1 eV lower, or one with no barrier, in 16, where barriers averaged 0.9 eV. Three slower ones hadn't ended, and neither search can find a mechanism that wasn't among its routes.", "On our structures, mostly of non-metals, VASP's single points repeated 133 of r²SCAN+rVV10's barriers to 0.008 eV on average (1% of their mean size), and 159 reaction energies to 0.012 eV (1%). A finer k-mesh moved such values by under 0.01 eV on average (under 1%), and by 0.17 eV at most.", "Energies are electronic ones, extrapolated to no smearing, with no zero-point, thermal or entropy terms and no spin–orbit coupling. They hold for this slab and coverage, and the slab's size wasn't varied for this case."], "reacting_bonds": {"site_and_mechanism": "with the molecule's H brought to a Ru atom bonded to nine Ru, and its H to a Ru atom bonded to nine Ru", "bonds_to_break": ["H66–H65"], "pairs_that_the_search_drew_together": ["H66–Ru55", "H65–Ru51"]}, "outcome": "One saddle was found on the path.", "values": [{"quantity": "barrier", "definition": "The energy of the saddle less that of intermediate 1.", "eV": {"r²SCAN+rVV10": 0.02, "rev-vdW-DF2": 0.03, "RPBE": 0.03}, "agreement": "The slab's 2 methods with dispersion span 0.01 eV.", "zero_point_term_to_add_eV": {"r²SCAN+rVV10": -0.07}}, {"quantity": "saddle's energy from the gas", "definition": "The energy of the saddle less that of the reactants apart. It's negative where the saddle lies below the gas's level.", "eV": {"r²SCAN+rVV10": -0.66, "rev-vdW-DF2": -0.48, "RPBE": -0.24}, "agreement": "The slab's 2 methods with dispersion agree on the sign, and span 0.18 eV, or 27% of r²SCAN+rVV10's value. RPBE, without dispersion, has the same sign as r²SCAN+rVV10.", "zero_point_term_to_add_eV": {"r²SCAN+rVV10": 0.01}}, {"quantity": "reverse barrier", "definition": "The energy of the saddle less that of the path's end.", "eV": {"r²SCAN+rVV10": 0.71, "rev-vdW-DF2": 0.69, "RPBE": 0.63}, "agreement": "The slab's 2 methods with dispersion span 0.02 eV, or 3% of r²SCAN+rVV10's value.", "zero_point_term_to_add_eV": {"r²SCAN+rVV10": -0.04}}, {"quantity": "adsorption energy", "definition": "The energy of intermediate 1 less that of the reactants apart. It's negative where the gas binds, before it reacts. Only places near the reacting sites were searched.", "eV": {"r²SCAN+rVV10": -0.68, "rev-vdW-DF2": -0.51, "RPBE": -0.27}, "agreement": "The slab's 2 methods with dispersion agree on the sign, and span 0.17 eV, or 25% of r²SCAN+rVV10's value. RPBE, without dispersion, has the same sign as r²SCAN+rVV10.", "zero_point_term_to_add_eV": {"r²SCAN+rVV10": 0.08}}, {"quantity": "reaction energy", "definition": "The energy of the path's end less that of the reactants apart. It's negative where the step releases energy. The product is the minimum in which this path ends, and may not be the lowest.", "eV": {"r²SCAN+rVV10": -1.38, "rev-vdW-DF2": -1.17, "RPBE": -0.87}, "agreement": "The slab's 2 methods with dispersion agree on the sign, and span 0.21 eV, or 15% of r²SCAN+rVV10's value. RPBE, without dispersion, has the same sign as r²SCAN+rVV10.", "zero_point_term_to_add_eV": {"r²SCAN+rVV10": 0.05}}, {"quantity": "reaction energy to the lowest product found", "definition": "The same equation's energy, to the lowest product of a separate search over sites and conformers, which a learned potential proposed and DFT relaxed. No path to that product was calculated. This case's series take this value. Its route or site, before it relaxed: with the molecule's H brought to a Ru atom bonded to nine Ru, and its H to a Ru atom bonded to nine Ru. In it H65 is bonded to Ru56, Ru57 and Ru53; H66 is bonded to Ru50, Ru55 and Ru51.", "eV": {"r²SCAN+rVV10": -1.43, "rev-vdW-DF2": -1.22, "RPBE": -0.93}, "agreement": "The slab's 2 methods with dispersion agree on the sign, and span 0.21 eV, or 15% of r²SCAN+rVV10's value. RPBE, without dispersion, has the same sign as r²SCAN+rVV10."}], "rate_constants": {"about": "log₁₀ of rates in s⁻¹ over one saddle at one site, by harmonic transition-state theory. Each takes its method's energies, and r²SCAN+rVV10's quantum vibrations of the atoms that the zero-point terms cover, with those under 50 cm⁻¹ raised to that. The spread is that of the methods with dispersion. It isn't the whole error, since tunnelling, other paths, anharmonic motion and the other atoms' entropy are left out. None is given where a barrier is too low for the theory, or from a molecule that the method binds by under 3kT. They haven't been checked against measurements, and aren't rates of growth or etching.", "tables": [{"of": "Backwards from the path's end over the saddle.", "rates": [{"celsius": 100, "log10_per_second": {"r²SCAN+rVV10": 4.6, "rev-vdW-DF2": 4.9, "RPBE": 5.6}, "spread_in_decades": 0.3}, {"celsius": 200, "log10_per_second": {"r²SCAN+rVV10": 6.7, "rev-vdW-DF2": 7.0, "RPBE": 7.5}, "spread_in_decades": 0.3}, {"celsius": 300, "log10_per_second": {"r²SCAN+rVV10": 8.1, "rev-vdW-DF2": 8.3, "RPBE": 8.8}, "spread_in_decades": 0.2}, {"celsius": 400, "log10_per_second": {"r²SCAN+rVV10": 9.0, "rev-vdW-DF2": 9.2, "RPBE": 9.6}, "spread_in_decades": 0.2}]}]}, "notes": ["Where two minima follow each other on the path, the saddle between them wasn't located. They can differ in conformation or in bonding.", "In the potential, 17 of the 29 paths that were found reached the product with no saddle."], "states": {"about": "All of these are r²SCAN+rVV10's, unless a key names another method. An atom's number is its place in the cell, and a bonded neighbour is any atom within about 1.3 times the sum of the covalent radii, which at a saddle can be a mere contact. Energies count from the surface before the step, with any arriving gas far away. An imaginary wavenumber is from DFT's curvature along a direction that the optimiser's model gave, so its size is a lower limit. Stiff vibrations are the harmonic ones above 1300 cm⁻¹, of the atoms around the reacting bonds alone. Where a molecule has no bound empty level, its LUMO is a state of its box. A d band's centre is taken from 10 eV below the Fermi level to 5 eV above. The dipole is the whole cell's, and is positive where its positive end is on top.", "in_order": [{"state": "the surface before the step", "is": "a minimum", "bonded_neighbours_Å": {"Ru51": "9 Ru at 2.57 to 2.70", "Ru55": "9 Ru at 2.57 to 2.70"}, "bader_charges_e": {"Ru51": -0.06, "Ru55": -0.06}, "work_function_eV": 5.15, "d_band_centres_from_the_fermi_level_eV": {"Ru51": -1.65, "Ru55": -1.65}, "dipole_e_Å": 0.02}, {"state": "the arriving gas", "is": "a molecule of H₂", "lengths_Å": {"H66–H65": 0.74}, "stiff_vibrations_per_cm": [4432], "bonded_neighbours_Å": {"H65": "H66 0.74", "H66": "H65 0.74"}, "bader_charges_e": {"H65": 0.0, "H66": 0.0}, "homo_lumo_gap_eV": {"r²SCAN+rVV10": 10.91}}, {"state": "the path's start", "is": "a minimum", "energy_eV": -0.05, "lengths_Å": {"H66–H65": 0.75, "H66–Ru55": 3.82, "H65–Ru51": 3.45}}, {"state": "intermediate 1", "is": "a minimum", "energy_eV": -0.68, "lengths_Å": {"H66–H65": 0.94, "H66–Ru55": 2.97, "H65–Ru51": 1.7}, "stiff_vibrations_per_cm": [1837, 2206], "bonded_neighbours_Å": {"Ru51": "H65 1.70, H66 1.70, 9 Ru at 2.65 to 2.73", "Ru55": "9 Ru at 2.55 to 2.73", "H65": "H66 0.94, Ru51 1.70", "H66": "H65 0.94, Ru51 1.70"}, "bader_charges_e": {"Ru51": -0.01, "Ru55": -0.05, "H65": -0.04, "H66": -0.03, "sum over the atoms from the gas": -0.07}, "work_function_eV": 4.96, "dipole_e_Å": 0.12, "other_bonds_since_the_reactants": "Ru51–H66 formed"}, {"state": "the saddle", "is": "a saddle", "energy_eV": -0.66, "lengths_Å": {"H66–H65": 1.16, "H66–Ru55": 2.81, "H65–Ru51": 1.64}, "imaginary_wavenumber_per_cm": 712, "stiff_vibrations_per_cm": [1909, 1983], "bonded_neighbours_Å": {"Ru51": "H65 1.64, H66 1.64, 9 Ru at 2.65 to 2.74", "Ru55": "9 Ru at 2.55 to 2.74", "H65": "Ru51 1.64", "H66": "Ru51 1.64"}, "bader_charges_e": {"Ru51": -0.01, "Ru55": -0.04, "H65": -0.07, "H66": -0.07, "sum over the atoms from the gas": -0.13}, "work_function_eV": 5.02, "dipole_e_Å": 0.09, "other_bonds_since_the_reactants": "Ru51–H66 formed"}, {"state": "the path's end", "is": "a minimum", "energy_eV": -1.38, "lengths_Å": {"H66–H65": 3.13, "H66–Ru55": 1.9, "H65–Ru51": 1.88}, "bonded_neighbours_Å": {"Ru51": "H65 1.88, H66 1.89, 9 Ru at 2.61 to 2.72", "Ru55": "H66 1.90, 9 Ru at 2.59 to 2.73", "H65": "Ru51 1.88, Ru62 1.90, Ru63 1.90", "H66": "Ru51 1.89, Ru56 1.90, Ru55 1.90"}, "bader_charges_e": {"Ru51": 0.1, "Ru55": 0.02, "H65": -0.28, "H66": -0.27, "sum over the atoms from the gas": -0.56}, "work_function_eV": 5.16, "dipole_e_Å": 0.01, "other_bonds_since_the_reactants": "Ru51–H66, Ru56–H66, Ru62–H65 and Ru63–H65 formed"}]}, "structures": {"about": "Positions in Å of the reacting groups and the atoms that hold them, with the vacuum along +z. The slab is periodic in its plane, so two bonded atoms may be printed a cell apart. The minima and saddles are r²SCAN+rVV10's.", "the path's start": "Ru51 -1.35 5.45 12.31; Ru55 1.35 5.45 12.30; Ru56 0.00 7.79 12.30; Ru62 -2.70 3.11 12.30; Ru63 -4.05 5.45 12.30; H65 -1.33 5.31 15.76; H66 -0.97 5.79 15.32", "the saddle": "Ru51 -1.38 5.45 12.41; Ru55 1.36 5.46 12.30; Ru56 0.01 7.79 12.30; Ru62 -2.70 3.10 12.30; Ru63 -4.07 5.46 12.30; H65 -1.76 5.11 13.97; H66 -0.89 5.88 13.92", "the path's end": "Ru51 -1.35 5.45 12.35; Ru55 1.36 5.44 12.33; Ru56 0.00 7.81 12.33; Ru62 -2.70 3.10 12.32; Ru63 -4.06 5.46 12.32; H65 -2.71 4.67 13.40; H66 0.01 6.24 13.39"}, "run_times": ["search for the step's paths with the learned potential PET-MAD and D3(BJ) (66 atoms): 387 s on 16 vCPUs (Intel Xeon).", "first guesses at the step's saddles with the learned potential PET-MAD and D3(BJ) (66 atoms): 94 s on 16 vCPUs (Intel Xeon).", "searches for saddles and their ends with a learned potential, and not DFT, 3 runs (66 atoms): 4 to 44 s each on one shared H100.", "turning groups about their bonds, with no energies: 1 s on 4 vCPUs (AMD EPYC).", "relaxations with a learned potential, and not DFT, 2 runs (66 atoms): 6 to 32 s each on one shared H100.", "checks of the proposed structures with the learned potential PET-MAD and D3(BJ), 2 runs (66 atoms): 17 to 45 s each on 8 vCPUs (AMD EPYC, Intel Xeon).", "r²SCAN+rVV10 relaxation in our DFT code, with the learned potential PET-MAD choosing the steps, 7 runs (64 to 66 atoms): 63 to 233 s each on 16 vCPUs (AMD EPYC).", "r²SCAN+rVV10 single point in our DFT code, with a search for lower electronic states, 11 runs (64 to 66 atoms): 371 to 488 s each on 16 vCPUs (AMD EPYC).", "r²SCAN+rVV10 relaxation of a molecule in our DFT code, with the learned potential PET-MAD choosing the steps (2 atoms): 11 s on 8 vCPUs (AMD EPYC).", "r²SCAN+rVV10 single point of a molecule in our DFT code, with a search for lower electronic states (2 atoms): 13 s on 8 vCPUs (AMD EPYC).", "r²SCAN+rVV10 search for saddles and their ends in our DFT code, with the learned potential PET-MAD choosing the steps (66 atoms): 2,965 s on 16 vCPUs (AMD EPYC).", "search for the lowest product with the learned potential PET-MAD and D3(BJ) (66 atoms): 132 s on 16 vCPUs (Intel Xeon).", "rev-vdW-DF2 single point in our DFT code, with a search for lower electronic states, 2 runs (64 to 66 atoms): 184 to 232 s each on 16 vCPUs (AMD EPYC).", "RPBE single point in our DFT code, with a search for lower electronic states, 2 runs (64 to 66 atoms): 156 to 201 s each on 16 vCPUs (AMD EPYC).", "rev-vdW-DF2 single point of a molecule in our DFT code, with a search for lower electronic states (2 atoms): 9 s on 8 vCPUs (AMD EPYC).", "RPBE single point of a molecule in our DFT code, with a search for lower electronic states (2 atoms): 5 s on 8 vCPUs (AMD EPYC).", "rev-vdW-DF2 single points on 3 structures in our DFT code, with a search for lower electronic states (66 atoms): 548 s on 16 vCPUs (AMD EPYC).", "RPBE single points on 3 structures in our DFT code, with a search for lower electronic states (66 atoms): 563 s on 16 vCPUs (AMD EPYC).", "r²SCAN+rVV10 force constants by finite differences in our DFT code, 4 runs (64 to 66 atoms): 274 to 477 s each on 16 vCPUs (AMD EPYC).", "r²SCAN+rVV10 force constants by finite differences in our DFT code (2 atoms): 19 s on 8 vCPUs (AMD EPYC)."]}